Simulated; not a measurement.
{"formula": "BaAu11Al", "space_group": "C2/m", "property": "electric field gradients and quadrupole couplings", "method": {"name": "r²SCAN", "program": "dft", "known_error": "These runs use's own PAW data, which differ from the ground state's."}, "notes": ["The gradients are for atoms at rest. Vzz is the tensor's principal value of largest size. A coupling is the size of eQVzz/h, for the isotope's tabulated quadrupole moment Q (Stone, IAEA, INDC(NDS)-0833, 2021). A site's number counts its element's sites in the structure's order.", "Spin–orbit coupling is left out, which can move the gradients at and beside Au. In our tests it moved some heavy elements' by next to nothing, and Bi's in Bi₂Se₃ by over half."], "caution": "Some of these results are doubtful; see the notes after them.", "structure": {"cell": {"a": 5.501, "b": 12.956, "c": 7.432, "beta": 106.82}, "sites": [["Ba", "2a", 0, 0, 0], ["Au", "2c", 0, 0, 0.5], ["Au", "4e", 0.25, 0.25, 0], ["Au", "8j", 0.0813, 0.3905, 0.2359], ["Au", "8j", 0.1447, 0.1782, 0.3497], ["Al", "2d", 0, 0.5, 0.5]], "relaxed_in": "r²SCAN", "starting_structure": "a calculated one from the Alexandria database"}, "values": {"sites": {"Ba": {"Vzz_1e21_V_per_m2": -2.14, "asymmetry": 0.47, "isotope": "137Ba", "quadrupole_coupling_size_MHz": 12.2, "highest_NQR_line_MHz": 6.34}, "Au1": {"Vzz_1e21_V_per_m2": 11.7, "asymmetry": 0.89, "Vzz_axis": "at 64° to its shortest bond (to Al)", "isotope": "197Au", "quadrupole_coupling_size_MHz": 154, "highest_NQR_line_MHz": 86.6}, "Au2": {"Vzz_1e21_V_per_m2": 26.5, "asymmetry": 0.65, "Vzz_axis": "at 69° to its shortest bond (to Au)", "isotope": "197Au", "quadrupole_coupling_size_MHz": 350, "highest_NQR_line_MHz": 187}, "Au3": {"Vzz_1e21_V_per_m2": -17.2, "asymmetry": 0.38, "Vzz_axis": "at 42° to its shortest bond (to Al)", "isotope": "197Au", "quadrupole_coupling_size_MHz": 227, "highest_NQR_line_MHz": 116}, "Au4": {"Vzz_1e21_V_per_m2": -12.8, "asymmetry": 0.92, "Vzz_axis": "at 16° to its shortest bond (to Au)", "isotope": "197Au", "quadrupole_coupling_size_MHz": 170, "highest_NQR_line_MHz": 96.0}, "Al": {"Vzz_1e21_V_per_m2": -3.04, "asymmetry": 0.12, "isotope": "27Al", "quadrupole_coupling_size_MHz": 10.8, "highest_NQR_line_MHz": 3.22}}}, "ground_state": {"method": "r²SCAN", "program": "dft", "energy_above_hull_meV_per_atom": 11, "magnetic_order": "none"}, "notes_on_the_results": {"notes": ["By Löwdin's projections in the DFT code, Au2's d orbitals hold 9.74 electrons, and dxy + dx²−y² − (dxz + dyz)/2 − dz² is −0.01, with z along the axis of Vzz; Au3's d orbitals hold 9.72 electrons, and dxy + dx²−y² − (dxz + dyz)/2 − dz² is +0.04, with z along the axis of Vzz; Au4's d orbitals hold 9.77 electrons, and dxy + dx²−y² − (dxz + dyz)/2 − dz² is +0.02, with z along the axis of Vzz. These counts move charge from anions to cations, so they compare only between sites with like neighbours, and to about 0.03 electron. A positive imbalance makes Vzz more positive, but uneven p orbitals, which aren't counted, often outweigh it.", "The gradient at Au1, Au2, Au3 and Au4 is less sure than the known error says. Those of linear gold(I) were 11 to 38% too small, and those of square-planar gold(III) up to 1.9 mm/s off, most of all where the measured one is near zero.", "At Ba and Al, a coarser mesh of k-points may change the gradient by up to a quarter, or by 0.04 × 10²¹ V/m² where it is small.", "Where the asymmetry is near 1, Vzz's sign and axis say little."]}, "run_times": {"this_property": ["r²SCAN single point with electric field gradients (13 atoms, 756 k-points): 29 s on 16 vCPUs (Intel Xeon).", "r²SCAN single point with electric field gradients on a coarser k-mesh as a check (13 atoms, 375 k-points): 1.9 min on 4 vCPUs (Intel Xeon).", "r²SCAN single point (13 atoms, 375 k-points): 29 s on 16 vCPUs (AMD EPYC).", "Together these used 23 vCPU-minutes."]}}